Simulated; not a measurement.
{"formula": "CaY2ZrO6", "space_group": "R3", "property": "point defect", "of": {"defect": "Li on Ca's site"}, "method": {"name": "DD-RSH-CAM supercell at one k-point, with the atoms held where r²SCAN left them after a search in PBEsol, and corrected for its size", "program": "VASP 6.6.1, with our DFT code for the band gap and the permittivities, and pydefect 0.10.1 for the correction", "known_error": "Four deep acceptors' levels were 0.4 to 1.2 eV deeper than measured."}, "notes": ["Charges from +1 to −1 were calculated, in a supercell of 60 atoms whose images lie 10.0 Å apart. There, at one mean-value k-point, away from Γ, VASP relaxed nine defect structures with PBEsol, and then, with r²SCAN, the best at each charge that the defect held. A relaxation stops, often at its first step in the second functional, once it is predicted to gain under 4 meV more in the first or 8 meV in the second, and that gain is counted. One that runs out of steps may have up to 50 meV left. The size correction (after Kumagai and Oba) uses a static permittivity of 14.8 to 15.3 by axis.", "VASP then ran DD-RSH-CAM on three of the defect's structures and on the perfect cell, with the atoms held. Those are the states that were stable in r²SCAN or might become so, and the hybrid hasn't tested any other charge. The valence-band top is the perfect cell's highest level, moved by r²SCAN's step from its k-point to the true top, and the gap of 7.6 eV is DD-RSH-CAM's by our DFT code. DD-RSH-CAM's share of exact exchange falls from 100% at short range to 26% at long range, which is the inverse of the crystal's electronic permittivity, and is half way between at 0.3 Å. Where a band edge is made of d levels whose shell isn't full, DD-RSH-CAM's gap can be far too wide: by 1 to 3 eV in the monoxides from MnO to NiO (Liu et al., 2020, J. Phys.: Condens. Matter 32, 015502). In our tests it is 0.7 eV too wide in TiO₂, whose shell is empty, and in LiCoO₂, whose cobalt has no moment, it is 6.5 eV where HSE06 gives 4.2.", "This Li has no valence electron left to give once the defect's charge is −1, so at +1 the further holes are on the host's atoms. Only the nearest neighbours are listed, so longer bonds may be left out.", "The remaining notes are on the crystal's structure and ground state.", "The gap in r²SCAN is typically 20 to 30% too narrow, by our tests."], "caution": "Some of these results are doubtful; see the notes after them.", "values": {"host_band_gap_eV": 7.58, "stable_charges": [1, 0, -1], "transition_levels": [{"charges": "+1/0", "above_valence_band_eV": 1.9, "below_conduction_band_eV": 5.68}, {"charges": "0/-1", "above_valence_band_eV": 1.96, "below_conduction_band_eV": 5.62}]}, "structure": {"cell": {"a": 5.707, "c": 14.949}, "sites": [["Ca", "3a", 0, 0, 0], ["Y", "3a", 0, 0, 0.2188], ["Y", "3a", 0, 0, 0.7207], ["Zr", "3a", 0, 0, 0.5086], ["O", "9b", 0.01, 0.3697, 0.7807], ["O", "9b", 0.0586, 0.6748, 0.2741]], "relaxed_in": "r²SCAN", "starting_structure": "a calculated one from the Alexandria database"}, "ground_state": {"method": "r²SCAN", "program": "our DFT code", "energy_above_hull_meV_per_atom": 43, "magnetic_order": "none"}, "notes_on_the_results": {"notes": ["As the Fermi level rises through the gap, the defect's charge goes from +1 to 0, then −1. (+1/0) lies 1.90 eV above the valence-band top and 5.68 eV below the conduction-band bottom. (0/−1) lies 1.96 eV above the valence-band top and 5.62 eV below the conduction-band bottom.", "Counting from the valence-band top, the study from r²SCAN's energies, in HSE06's gap of 6.2 eV, has (+1/0) unsettled at 0.55 eV; (0/−1) at 1.14 eV. That puts (0/−1) 5.09 eV below HSE06's conduction-band bottom. That study's energy at a charge of 0 isn't plain r²SCAN's, whose self-interaction tends to spread a carrier. The trapped hole's energy is taken from its orbital, as calculated in the same structure without that carrier.", "At a charge of −1, it has 3 O at 2.08 Å, where Ca had 6 O at 2.29 to 2.46 Å (of which 3 O are now 2.94 Å away), and lies 0.5 Å off the site. At a charge of 0, with one unpaired electron and 82% of the atoms' spin on one O, it has 4 O at 2.01 to 2.57 Å, where Ca had 6 O at 2.29 to 2.46 Å (of which 2 O are now 2.84 to 2.90 Å away), and lies 0.4 Å off the site. At a charge of +1, it has 4 O at 1.98 to 2.44 Å, where Ca had 6 O at 2.29 to 2.46 Å (of which 2 O are now 2.90 Å away), and lies 0.4 Å off the site, and 2 O atoms have moved 0.6 to 0.8 Å off their sites, and two O have formed a bond of 1.52 Å.", "At a charge of +1, DD-RSH-CAM leaves a force of 1.2 eV/Å, net of any in the perfect cell, on an atom, so that state might gain up to some tenths of an eV by relaxing. With self-interaction taken out, the study in r²SCAN traps a hole 1.14 eV from the valence-band top, at a charge of 0. Methods can differ by half an eV or more on such a carrier, even on one structure.", "The charge 0 is stable by only 0.03 eV, which is within this method's error, so it may not be stable at all. In the study in r²SCAN, the last hole at a charge of +1 is bound hardly more deeply, if at all, than one that traps itself in the perfect crystal, which gains 0.76 eV with its self-interaction avoided. So it may belong or pass to the host, and that charge may not be stable."]}, "run_times": {"this_property": ["Our DFT code, r²SCAN DFPT permittivity and Born charges with their ground state (10 atoms, 4×4×4 k-mesh, further k-points of its own for the field's response): 9 s on 16 vCPUs (AMD EPYC).", "Our DFT code, RPA@r²SCAN dielectric matrix at one q-point with its ground state (10 atoms, 4 k-points, 1,262 empty bands, 150 eV screening cutoff): 5 s on 16 vCPUs (AMD EPYC).", "Our DFT code, DD-RSH-CAM single point (10 atoms, 50 k-points): 28 s on 16 vCPUs (Intel Xeon).", "Our DFT code, DD-RSH-CAM's screened stand-in single point with band energies (10 atoms, 50 k-points, bands at 6 k-points): 65 s on 16 vCPUs (Intel Xeon).", "Our DFT code, r²SCAN single point (10 atoms, 4×4×4 k-mesh): 6 s on 4 vCPUs (AMD EPYC).", "Our DFT code, HSE06 single point with band energies (10 atoms, 50 k-points, bands at 6 k-points): 74 s on 16 vCPUs (AMD EPYC).", "Our DFT code, r²SCAN single point with band energies (10 atoms, 5×5×5 k-mesh, bands at 4 k-points): 5 s on 4 vCPUs (AMD EPYC).", "Our DFT code, r²SCAN DFPT Γ-point phonons, permittivity and Born charges with their ground state (10 atoms, 4×4×4 k-mesh, further k-points of its own for the field's response): 19 s on 16 vCPUs (AMD EPYC).", "pydefect, finite-size charge corrections, 16 runs: 2 to 3 s each on 4 vCPUs, summing to 34 s.", "Its runs, timed or not, include those on the perfect crystal, and the semilocal search for the defect's structures."]}}